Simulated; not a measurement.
{"formula": "HoNiGa2", "space_group": "Cmcm", "property": "orbital make-up of the electronic states", "method": {"name": "r²SCAN, with Löwdin's projections of the states", "program": "our DFT code", "known_error": "In our tests on 61 crystals, our DFT code and VASP agreed within 0.05 eV on a centre and 1 point on a share nine times in ten, but another choice of orbitals often changes a share by 10 to 60% of itself, and typically moves a centre by 0.1 eV, or by 0.3 for an early metal's d and 0.7 for a metal's p."}, "notes": ["Our DFT code projects the states on free atoms' orbitals, made orthogonal by Löwdin's method, and our own script averages over energy, so counts and shares are approximate.", "A shell's centre is the mean energy of the middle 80% of its filled states, over all its element's atoms, and its marks are the means around their 10% and 90% points. Its count includes its share of the bonds, so a formally empty shell has one too.", "Energies are from the Fermi level, and states are counted down to −12 eV, or −17 for Ho 5d, Ga 4s and Ga 4p. A shell may have gaps between its marks, so its centre is a mean and needn't be a level. Weight in a distant band can pull a mark far out, and the centre too.", "Densities of states are of both spins, and are converged to about 5%, except beside narrow peaks and in dips. Those at the Fermi level are averaged over about 0.1 eV, so beside a steep edge they take in its tail.", "The rest of the states lies in shells that aren't named, such as most elements' outer s, or in no orbital, as between the atoms. Most metals' empty p shells aren't projected on, so their neighbours' counts and shares take in part of that weight.", "The d shell of Ho is wide enough to take in part of the neighbours' states, so its weight in the filled states and at the Fermi level can be too high.", "The remaining notes are on the crystal's structure and ground state.", "Ho is calculated as trivalent, with its 4f electrons held in the core, so their moment and levels are left out. Its PAW file is pslibrary's, regenerated with an added f projector that was set by agreement with VASP."], "structure": {"cell": {"a": 4.082, "b": 9.998, "c": 6.574}, "sites": [["Ho", "4c", 0, 0.0718, 0.25], ["Ni", "4c", 0, 0.7905, 0.25], ["Ga", "8f", 0, 0.3548, 0.0542]], "relaxed_in": "r²SCAN", "starting_structure": "a calculated one from the Materials Project"}, "values": {"filled_shells": {"Ho 5d": {"electrons_per_atom": 2.2, "centre_eV": -2.57, "lower_mark_eV": -6.9, "upper_mark_eV": -0.3}, "Ni 3d": {"electrons_per_atom": 8.8, "centre_eV": -1.99, "lower_mark_eV": -3.1, "upper_mark_eV": -1.0}, "Ga 4s": {"electrons_per_atom": 1.1, "centre_eV": -6.68, "lower_mark_eV": -9.2, "upper_mark_eV": -2.5}, "Ga 4p": {"electrons_per_atom": 2.3, "centre_eV": -2.98, "lower_mark_eV": -7.2, "upper_mark_eV": -0.6}}, "states_at_the_fermi_level_per_eV_per_atom": 0.36, "mean_states_per_eV_per_atom_in_ranges_from_the_fermi_level": {"−1.5 to 0 eV": 0.71, "−0.3 to 0 eV": 0.49, "0 to 0.3 eV": 0.28, "0 to 1.5 eV": 0.36}, "shares_at_the_fermi_level_percent": {"Ho 5d": 38, "Ga 4p": 33, "Ni 3d": 21, "Ga 4s": 3, "the rest": 6}, "states_at_the_fermi_level_per_eV_per_atom_of_its_element": {"Ho 5d": 0.55, "Ni 3d": 0.3, "Ga 4s": 0.021, "Ga 4p": 0.24}}, "ground_state": {"method": "r²SCAN", "program": "our DFT code", "energy_above_hull_meV_per_atom": 0, "magnetic_order_without_4f_moments": "none"}, "notes_on_the_results": {"notes": ["Within 1.5 eV of the Fermi level the density of states, per eV and atom and averaged over about 0.1 eV, is highest (1.20) at the lower end of that range. Within 1.5 eV of the Fermi level it is lowest (0.23) at +0.60 eV."]}, "run_times": {"this_property": ["Our DFT code, r²SCAN single point with density of states (8 atoms, 486 k-points, 2,890-point k-mesh for the density of states): 29 s on 16 vCPUs (AMD EPYC)."]}}